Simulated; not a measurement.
{"material": "Al₀.₁₂₅Ga₀.₈₇₅As/ZnS₀.₅₆₂₅Te₀.₄₃₇₅ on GaAs(110)", "family": "junctions between semiconductors of different families", "design": {"substrate": "GaAs", "face": "110", "first": "Al0.125Ga0.875As", "second": "ZnS0.5625Te0.4375"}, "junction": "Al₀.₁₂₅Ga₀.₈₇₅As/ZnS₀.₅₆₂₅Te₀.₄₃₇₅ on GaAs(110)", "substrate": "GaAs", "face": "110", "method": "VASP. Each layer is strained to the substrate's lattice and relaxed in r²SCAN+rVV10. Its band edges are HSE06's, plus the shift that spin–orbit coupling gives the valence edge in r²SCAN. A superlattice of the two, relaxed in r²SCAN, lines them up. An alloy's conduction edge is the centre of its lowest unfolded valley. Its valence edge comes from the centre of its cell's three top levels, split again by the standard three-band formula, with its parents' calculated splitting under this strain and the cell's own strength of spin–orbit coupling.", "check_against_measurements": {"summary": "Against 14 measured junctions between families, the barrier for holes missed by 0.38 eV on average and by up to 0.75. Ten have germanium or its tin alloy as one side, six of them from one laboratory, and all ten steps came out too large in size. Only two join a III–V to a II–VI, and both came out about 0.2 eV too small. The other two, with silicon and copper chloride, came out 0.6 eV too small, and silicon-rich layers were left out of these rules after that was seen. Ten were measured on (001), where the offset depends on the interface's make-up, and all were calculated on (110). Barriers for electrons missed by 0.34 on average, their changes were no better than predicting none, and the gaps weren't scored.", "properties": {"barrier for holes": {"bar": "missed, with values 0.38 eV off on average against a bar of 0.34, though its error in a change is 0.17 where predicting no change has 0.49", "least_change_taken_as_resolved": "0.65 eV"}}, "failed": {"barrier for electrons": "an error in a change of 0.34 eV, against a bar of 0.17 and 0.33 for predicting no change"}}, "limits": "The atoms are at rest and the interfaces abrupt. Each layer is taken as coherent and uniform, whether or not it could be grown so. This method's gaps are mostly too small, by up to about 0.3 eV in cubic III–V compounds, 0.5 in cubic II–VI ones and 0.9 in ZnO, so it can close a narrow gap that is really open. Real interfaces between families mix and dope each other, which is left out. Against the centre of the top levels in cells of 256 atoms, in r²SCAN without spin–orbit coupling, an alloy's valence edge was mostly within 0.04 eV, but up to 0.12 too low in alloys of very unlike anions, whose highest, partly localised level lay up to 0.18 above it. The small cell also mixes the valleys, so the conduction edge can lie 0.3 eV above the cell's lowest level, and is then uncertain by about 0.1.", "definition": "A barrier is the step in energy that a carrier meets in passing from the first layer into the second, as the mean of the superlattice's two interfaces. For electrons it is the second layer's conduction edge less the first's, and for holes the first layer's valence edge less the second's.", "barriers_eV": {"HSE06": {"electrons": 0.269, "holes": 0.548}, "HSE06 with spin–orbit coupling": {"electrons": 0.269, "holes": 0.493}}, "alignment_as_calculated": "of type I, with both carriers in the first layer, though its smaller barrier is near enough to zero for the method's error to change the type", "first_layer": {"material": "Al0.125Ga0.875As", "cell": "one special quasirandom structure of 32 atoms", "unstrained_a_by_Vegards_law_A": 5.653, "mean_strain_in_plane_percent": -0.04, "strain_along_growth_axis_percent": -0.03, "mean_tensile_stress_in_plane_GPa": -0.1, "mean_bond_lengths_A": {"Al–As": 2.446, "Ga–As": 2.447}, "band_gap_eV": {"HSE06": 1.547, "HSE06 with spin–orbit coupling": 1.441}, "HSE06_valleys_above_conduction_edge_eV": {"Γ": [0.0], "L": [0.31, 0.31, 0.31, 0.31], "Δ": [0.5, 0.49, 0.49], "X": [0.51, 0.51, 0.51]}, "splitting_of_top_two_valence_bands_from_its_parents_under_this_strain_eV": 0.003, "small_cells_own_highest_level_above_the_valence_edge_eV": -0.001, "structure_before_relaxing": {"cell_A": [[7.992, 0.0, 0.0], [0.0, 11.302, 0.0], [0.0, 0.0, 7.996]], "symbols": ["Al", "As", "Ga", "As", "Ga", "As", "Al", "As", "Ga", "As", "Ga", "As", "Ga", "As", "Ga", "As", "Ga", "As", "Ga", "As", "Ga", "As", "Ga", "As", "Ga", "As", "Ga", "As", "Ga", "As", "Ga", "As"], "positions_A": [[0.0, 0.0, 1.0], [0.0, 1.413, 2.999], [1.998, 2.826, 2.999], [1.998, 4.238, 1.0], [0.0, 0.0, 4.998], [0.0, 1.413, 6.997], [1.998, 2.826, 6.997], [1.998, 4.238, 4.998], [0.0, 5.651, 1.0], [0.0, 7.064, 2.999], [1.998, 8.476, 2.999], [1.998, 9.889, 1.0], [0.0, 5.651, 4.998], [0.0, 7.064, 6.997], [1.998, 8.476, 6.997], [1.998, 9.889, 4.998], [3.996, 0.0, 1.0], [3.996, 1.413, 2.999], [5.994, 2.826, 2.999], [5.994, 4.238, 1.0], [3.996, 0.0, 4.998], [3.996, 1.413, 6.997], [5.994, 2.826, 6.997], [5.994, 4.238, 4.998], [3.996, 5.651, 1.0], [3.996, 7.064, 2.999], [5.994, 8.476, 2.999], [5.994, 9.889, 1.0], [3.996, 5.651, 4.998], [3.996, 7.064, 6.997], [5.994, 8.476, 6.997], [5.994, 9.889, 4.998]]}, "structure_after_relaxing": {"cell_A": [[7.992, 0.0, 0.0], [0.0, 11.302, 0.0], [0.0, 0.0, 7.993]], "symbols": ["Al", "As", "Ga", "As", "Ga", "As", "Al", "As", "Ga", "As", "Ga", "As", "Ga", "As", "Ga", "As", "Ga", "As", "Ga", "As", "Ga", "As", "Ga", "As", "Ga", "As", "Ga", "As", "Ga", "As", "Ga", "As"], "positions_A": [[-0.002, -0.001, 0.998], [0.0, 1.413, 2.996], [1.998, 2.829, 2.999], [1.998, 4.238, 0.998], [-0.001, 0.0, 4.995], [0.001, 1.413, 6.994], [1.997, 2.827, 6.992], [1.999, 4.24, 4.997], [0.0, 5.652, 1.001], [-0.001, 7.065, 2.997], [2.0, 8.475, 2.997], [1.996, 9.89, 0.999], [0.0, 5.652, 4.994], [-0.0, 7.064, 6.993], [2.0, 8.475, 6.994], [1.998, 9.889, 4.995], [3.997, -0.004, 0.999], [3.996, 1.413, 2.997], [5.994, 2.827, 2.999], [5.994, 4.238, 0.999], [3.998, -0.001, 4.996], [3.994, 1.413, 6.994], [5.993, 2.825, 6.992], [5.993, 4.24, 4.996], [3.996, 5.652, 1.001], [3.997, 7.064, 2.998], [5.992, 8.475, 2.997], [5.995, 9.888, 1.0], [3.996, 5.652, 4.994], [3.996, 7.062, 6.992], [5.992, 8.475, 6.994], [5.994, 9.888, 4.994]]}}, "second_layer": {"material": "ZnS0.5625Te0.4375", "cell": "one special quasirandom structure of 32 atoms", "unstrained_a_by_Vegards_law_A": 5.684, "mean_strain_in_plane_percent": -0.58, "strain_along_growth_axis_percent": 0.56, "mean_tensile_stress_in_plane_GPa": -0.5, "mean_bond_lengths_A": {"Zn–S": 2.36, "Zn–Te": 2.596}, "band_gap_eV": {"HSE06": 2.363, "HSE06 with spin–orbit coupling": 2.202}, "HSE06_valleys_above_conduction_edge_eV": {"Γ": [0.0], "X": [0.92, 0.92, 0.78], "L": [0.9, 0.91, 0.8, 0.81], "Δ": [1.01, 1.01, 0.86]}, "splitting_of_top_two_valence_bands_from_its_parents_under_this_strain_eV": 0.039, "small_cells_own_highest_level_above_the_valence_edge_eV": 0.199, "structure_before_relaxing": {"cell_A": [[7.992, 0.0, 0.0], [0.0, 11.302, 0.0], [0.0, 0.0, 8.067]], "symbols": ["Zn", "S", "Zn", "S", "Zn", "Te", "Zn", "S", "Zn", "S", "Zn", "S", "Zn", "Te", "Zn", "Te", "Zn", "S", "Zn", "S", "Zn", "S", "Zn", "Te", "Zn", "S", "Zn", "Te", "Zn", "Te", "Zn", "Te"], "positions_A": [[0.0, 0.0, 1.008], [0.0, 1.413, 3.025], [1.998, 2.826, 3.025], [1.998, 4.238, 1.008], [0.0, 0.0, 5.042], [0.0, 1.413, 7.058], [1.998, 2.826, 7.058], [1.998, 4.238, 5.042], [0.0, 5.651, 1.008], [0.0, 7.064, 3.025], [1.998, 8.476, 3.025], [1.998, 9.889, 1.008], [0.0, 5.651, 5.042], [0.0, 7.064, 7.058], [1.998, 8.476, 7.058], [1.998, 9.889, 5.042], [3.996, 0.0, 1.008], [3.996, 1.413, 3.025], [5.994, 2.826, 3.025], [5.994, 4.238, 1.008], [3.996, 0.0, 5.042], [3.996, 1.413, 7.058], [5.994, 2.826, 7.058], [5.994, 4.238, 5.042], [3.996, 5.651, 1.008], [3.996, 7.064, 3.025], [5.994, 8.476, 3.025], [5.994, 9.889, 1.008], [3.996, 5.651, 5.042], [3.996, 7.064, 7.058], [5.994, 8.476, 7.058], [5.994, 9.889, 5.042]]}, "structure_after_relaxing": {"cell_A": [[7.992, 0.0, 0.0], [0.0, 11.302, 0.0], [0.0, 0.0, 8.084]], "symbols": ["Zn", "S", "Zn", "S", "Zn", "Te", "Zn", "S", "Zn", "S", "Zn", "S", "Zn", "Te", "Zn", "Te", "Zn", "S", "Zn", "S", "Zn", "S", "Zn", "Te", "Zn", "S", "Zn", "Te", "Zn", "Te", "Zn", "Te"], "positions_A": [[0.176, 0.008, 1.183], [0.051, 1.519, 2.959], [2.017, 2.835, 3.02], [2.022, 4.181, 1.086], [0.001, 0.201, 4.861], [0.038, 1.488, 7.121], [2.126, 3.026, 7.078], [2.029, 4.174, 4.973], [0.01, 5.44, 1.156], [0.051, 6.961, 2.969], [2.013, 8.344, 2.879], [2.042, 9.935, 1.119], [0.18, 5.602, 4.881], [0.067, 6.951, 7.112], [1.994, 8.67, 7.268], [2.018, 9.918, 4.99], [3.848, 0.149, 1.03], [3.944, 1.489, 2.98], [5.977, 2.677, 2.876], [5.964, 4.191, 1.101], [3.974, 0.32, 5.047], [3.936, 1.514, 7.13], [5.842, 2.878, 7.255], [5.975, 4.189, 4.993], [3.982, 5.476, 1.174], [3.937, 6.969, 2.969], [5.973, 8.168, 3.021], [5.975, 9.924, 1.092], [3.827, 5.646, 4.874], [3.942, 6.97, 7.115], [6.011, 8.482, 7.065], [5.958, 9.933, 4.96]]}}, "superlattice_before_relaxing": {"cell_A": [[7.992, 0.0, 0.0], [0.0, 11.302, 0.0], [0.0, 0.0, 32.152]], "symbols": ["Al", "As", "Ga", "As", "Ga", "As", "Al", "As", "Ga", "As", "Ga", "As", "Ga", "As", "Ga", "As", "Ga", "As", "Ga", "As", "Ga", "As", "Ga", "As", "Ga", "As", "Ga", "As", "Ga", "As", "Ga", "As", "Al", "As", "Ga", "As", "Ga", "As", "Al", "As", "Ga", "As", "Ga", "As", "Ga", "As", "Ga", "As", "Ga", "As", "Ga", "As", "Ga", "As", "Ga", "As", "Ga", "As", "Ga", "As", "Ga", "As", "Ga", "As", "Zn", "S", "Zn", "S", "Zn", "Te", "Zn", "S", "Zn", "S", "Zn", "S", "Zn", "Te", "Zn", "Te", "Zn", "S", "Zn", "S", "Zn", "S", "Zn", "Te", "Zn", "S", "Zn", "Te", "Zn", "Te", "Zn", "Te", "Zn", "S", "Zn", "S", "Zn", "Te", "Zn", "S", "Zn", "S", "Zn", "S", "Zn", "Te", "Zn", "Te", "Zn", "S", "Zn", "S", "Zn", "S", "Zn", "Te", "Zn", "S", "Zn", "Te", "Zn", "Te", "Zn", "Te"], "positions_A": [[7.99, 11.301, 0.998], [0.0, 1.413, 2.996], [1.998, 2.829, 2.999], [1.998, 4.238, 0.998], [7.99, 0.0, 4.995], [0.001, 1.413, 6.994], [1.997, 2.827, 6.992], [1.999, 4.24, 4.997], [0.0, 5.652, 1.001], [7.991, 7.065, 2.997], [2.0, 8.475, 2.997], [1.996, 9.89, 0.999], [0.0, 5.652, 4.994], [7.992, 7.064, 6.993], [2.0, 8.475, 6.994], [1.998, 9.889, 4.995], [3.997, 11.298, 0.999], [3.996, 1.413, 2.997], [5.994, 2.827, 2.999], [5.994, 4.238, 0.999], [3.998, 11.301, 4.996], [3.994, 1.413, 6.994], [5.993, 2.825, 6.992], [5.993, 4.24, 4.996], [3.996, 5.652, 1.001], [3.997, 7.064, 2.998], [5.992, 8.475, 2.997], [5.995, 9.888, 1.0], [3.996, 5.652, 4.994], [3.996, 7.062, 6.992], [5.992, 8.475, 6.994], [5.994, 9.888, 4.994], [7.99, 11.301, 8.991], [0.0, 1.413, 10.988], [1.998, 2.829, 10.991], [1.998, 4.238, 8.99], [7.99, 0.0, 12.987], [0.001, 1.413, 14.987], [1.997, 2.827, 14.984], [1.999, 4.24, 12.989], [0.0, 5.652, 8.993], [7.991, 7.065, 10.99], [2.0, 8.475, 10.989], [1.996, 9.89, 8.992], [0.0, 5.652, 12.986], [7.992, 7.064, 14.986], [2.0, 8.475, 14.986], [1.998, 9.889, 12.988], [3.997, 11.298, 8.992], [3.996, 1.413, 10.99], [5.994, 2.827, 10.992], [5.994, 4.238, 8.992], [3.998, 11.301, 12.988], [3.994, 1.413, 14.986], [5.993, 2.825, 14.985], [5.993, 4.24, 12.988], [3.996, 5.652, 8.993], [3.997, 7.064, 10.991], [5.992, 8.475, 10.99], [5.995, 9.888, 8.993], [3.996, 5.652, 12.986], [3.996, 7.062, 14.985], [5.992, 8.475, 14.986], [5.994, 9.888, 12.987], [0.176, 0.008, 17.168], [0.051, 1.519, 18.944], [2.017, 2.835, 19.005], [2.022, 4.181, 17.071], [0.001, 0.201, 20.847], [0.038, 1.488, 23.106], [2.126, 3.026, 23.063], [2.029, 4.174, 20.958], [0.01, 5.44, 17.141], [0.051, 6.961, 18.954], [2.013, 8.344, 18.864], [2.042, 9.935, 17.104], [0.18, 5.602, 20.866], [0.067, 6.951, 23.097], [1.994, 8.67, 23.253], [2.018, 9.918, 20.975], [3.848, 0.149, 17.015], [3.944, 1.489, 18.965], [5.977, 2.677, 18.862], [5.964, 4.191, 17.086], [3.974, 0.32, 21.033], [3.936, 1.514, 23.115], [5.842, 2.878, 23.24], [5.975, 4.189, 20.978], [3.982, 5.476, 17.159], [3.937, 6.969, 18.954], [5.973, 8.168, 19.006], [5.975, 9.924, 17.077], [3.827, 5.646, 20.859], [3.942, 6.97, 23.1], [6.011, 8.482, 23.05], [5.958, 9.933, 20.945], [0.176, 0.008, 25.252], [0.051, 1.519, 27.028], [2.017, 2.835, 27.089], [2.022, 4.181, 25.154], [0.001, 0.201, 28.93], [0.038, 1.488, 31.189], [2.126, 3.026, 31.147], [2.029, 4.174, 29.041], [0.01, 5.44, 25.224], [0.051, 6.961, 27.037], [2.013, 8.344, 26.948], [2.042, 9.935, 25.188], [0.18, 5.602, 28.95], [0.067, 6.951, 31.181], [1.994, 8.67, 31.336], [2.018, 9.918, 29.059], [3.848, 0.149, 25.099], [3.944, 1.489, 27.048], [5.977, 2.677, 26.945], [5.964, 4.191, 25.169], [3.974, 0.32, 29.116], [3.936, 1.514, 31.199], [5.842, 2.878, 31.323], [5.975, 4.189, 29.062], [3.982, 5.476, 25.243], [3.937, 6.969, 27.037], [5.973, 8.168, 27.09], [5.975, 9.924, 25.161], [3.827, 5.646, 28.942], [3.942, 6.97, 31.184], [6.011, 8.482, 31.133], [5.958, 9.933, 29.028]]}, "superlattice_after_relaxing": {"cell_A": [[7.992, 0.0, 0.0], [0.0, 11.302, 0.0], [0.0, 0.0, 32.152]], "symbols": ["Al", "As", "Ga", "As", "Ga", "As", "Al", "As", "Ga", "As", "Ga", "As", "Ga", "As", "Ga", "As", "Ga", "As", "Ga", "As", "Ga", "As", "Ga", "As", "Ga", "As", "Ga", "As", "Ga", "As", "Ga", "As", "Al", "As", "Ga", "As", "Ga", "As", "Al", "As", "Ga", "As", "Ga", "As", "Ga", "As", "Ga", "As", "Ga", "As", "Ga", "As", "Ga", "As", "Ga", "As", "Ga", "As", "Ga", "As", "Ga", "As", "Ga", "As", "Zn", "S", "Zn", "S", "Zn", "Te", "Zn", "S", "Zn", "S", "Zn", "S", "Zn", "Te", "Zn", "Te", "Zn", "S", "Zn", "S", "Zn", "S", "Zn", "Te", "Zn", "S", "Zn", "Te", "Zn", "Te", "Zn", "Te", "Zn", "S", "Zn", "S", "Zn", "Te", "Zn", "S", "Zn", "S", "Zn", "S", "Zn", "Te", "Zn", "Te", "Zn", "S", "Zn", "S", "Zn", "S", "Zn", "Te", "Zn", "S", "Zn", "Te", "Zn", "Te", "Zn", "Te"], "positions_A": [[7.993, 11.321, 1.154], [-0.007, 1.488, 3.091], [1.998, 2.881, 3.052], [2.023, 4.223, 1.022], [7.989, 0.063, 5.074], [0.002, 1.485, 7.063], [1.995, 2.9, 7.045], [1.994, 4.311, 5.044], [0.002, 5.566, 1.152], [7.986, 7.137, 3.031], [2.001, 8.557, 3.055], [2.005, 9.983, 1.075], [-0.001, 5.734, 5.048], [7.992, 7.124, 7.058], [1.997, 8.537, 7.071], [1.989, 9.944, 5.072], [3.984, 11.387, 1.036], [3.996, 1.484, 3.047], [5.987, 2.892, 3.102], [5.961, 4.233, 1.088], [3.994, 11.345, 5.04], [3.99, 1.48, 7.035], [5.991, 2.892, 7.067], [5.993, 4.317, 5.081], [3.984, 5.621, 1.209], [3.995, 7.151, 3.089], [5.984, 8.565, 3.046], [5.977, 9.984, 1.058], [3.991, 5.721, 5.07], [3.991, 7.124, 7.066], [5.99, 8.529, 7.054], [5.998, 9.944, 5.062], [7.989, 11.369, 9.05], [-0.004, 1.469, 11.048], [1.998, 2.874, 11.06], [1.998, 4.293, 9.059], [7.996, 0.089, 13.065], [0.037, 1.48, 15.066], [2.002, 2.914, 15.057], [2.0, 4.3, 13.046], [0.0, 5.708, 9.056], [7.986, 7.136, 11.04], [1.999, 8.543, 11.063], [1.994, 9.958, 9.064], [0.012, 5.714, 13.026], [8.008, 7.048, 15.056], [1.999, 8.479, 15.002], [1.997, 9.965, 13.068], [3.995, 11.367, 9.041], [3.998, 1.466, 11.053], [5.992, 2.885, 11.072], [5.991, 4.298, 9.072], [3.992, 11.389, 13.08], [3.962, 1.472, 15.099], [5.993, 2.825, 15.019], [5.992, 4.306, 13.065], [3.993, 5.711, 9.061], [4.0, 7.137, 11.041], [5.991, 8.557, 11.021], [5.994, 9.961, 9.03], [3.984, 5.715, 13.022], [3.982, 7.051, 15.047], [5.996, 8.4, 14.869], [5.994, 9.968, 13.014], [0.179, 0.019, 16.981], [0.059, 1.455, 18.848], [2.018, 2.779, 18.937], [2.0, 4.191, 17.003], [0.015, 0.142, 20.754], [0.042, 1.416, 23.031], [2.129, 2.952, 23.003], [2.042, 4.106, 20.895], [-0.013, 5.553, 16.968], [0.061, 6.889, 18.918], [2.014, 8.27, 18.801], [2.006, 9.804, 16.992], [0.193, 5.528, 20.815], [0.073, 6.892, 23.038], [2.007, 8.606, 23.172], [2.033, 9.863, 20.893], [3.846, 0.018, 17.039], [3.951, 1.431, 18.94], [5.985, 2.635, 18.764], [5.995, 4.173, 16.972], [3.984, 0.273, 20.996], [3.945, 1.448, 23.077], [5.85, 2.813, 23.171], [5.987, 4.119, 20.9], [4.012, 5.541, 16.942], [3.944, 6.89, 18.872], [5.987, 8.077, 18.97], [6.008, 9.833, 17.048], [3.843, 5.577, 20.779], [3.956, 6.907, 23.025], [6.02, 8.433, 22.995], [5.965, 9.878, 20.882], [0.183, -0.055, 25.184], [0.051, 1.458, 26.965], [2.017, 2.785, 27.02], [2.025, 4.123, 25.086], [-0.02, 0.106, 28.841], [0.008, 1.437, 31.096], [2.14, 2.964, 31.097], [2.022, 4.113, 28.985], [0.012, 5.384, 25.167], [0.049, 6.886, 26.992], [2.013, 8.272, 26.882], [2.046, 9.863, 25.114], [0.158, 5.527, 28.908], [0.015, 6.981, 31.089], [1.982, 8.638, 31.269], [2.008, 9.851, 28.966], [3.855, 0.077, 25.057], [3.942, 1.432, 26.991], [5.975, 2.621, 26.884], [5.969, 4.128, 25.1], [3.975, 0.226, 29.029], [3.95, 1.406, 31.124], [5.802, 2.836, 31.289], [5.966, 4.111, 29.003], [3.988, 5.418, 25.174], [3.935, 6.893, 26.989], [5.971, 8.095, 27.064], [5.982, 9.852, 25.128], [3.836, 5.574, 28.903], [3.969, 6.995, 31.111], [5.997, 8.597, 31.277], [5.95, 9.845, 29.017]]}, "run_times": ["r²SCAN+rVV10 relaxation of a strained layer in VASP, 2 runs (32 atoms): 557 to 2,334 s each on 16 vCPUs (AMD EPYC).", "r²SCAN and HSE06 levels of a strained layer in VASP, 2 runs (32 atoms): 1,338 to 2,355 s each on 16 vCPUs (AMD EPYC, Intel Xeon).", "r²SCAN levels of a strained layer, without and with spin–orbit coupling, in VASP, 2 runs (32 atoms): 501 to 1,110 s each on 16 vCPUs (AMD EPYC).", "r²SCAN relaxation of the superlattice in VASP (128 atoms): 4,293 s on 60 vCPUs (AMD EPYC)."]}